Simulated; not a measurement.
{"formula": "BaZn3Sn4O12", "space_group": "Im-3", "property": "point defect", "of": {"defect": "La on Ba's site"}, "method": {"name": "r²SCAN supercell at one k-point, searched from several starting structures in PBEsol, relaxed in VASP, given its energies by single points in our DFT code, corrected for its size, and set against HSE06's band edges", "program": "VASP 6.6.1 for the supercells' structures, with our DFT code for their energies, our DFT code for the band edges and the permittivity, and pydefect 0.10.1 for the correction", "known_error": "Twenty donors' levels were 0.15 eV from measured ones on average, but the seven deeper than 0.1 eV were 0.4 off and the worst 1.4; formation energies were 0.5 eV off for Schottky and Frenkel pairs, nearly all in halides, and a like calculation of neutral oxygen vacancies was 0.8 eV off. All those tests but the oxygen vacancies' had VASP's energies for the supercells, and not our DFT code's. The cells weren't relaxed again in our DFT code, which would usually change the energies only slightly."}, "notes": ["Charges from +1 to −1 were calculated, in a supercell of 80 atoms whose images lie 11.0 Å apart. There, at one mean-value k-point, away from Γ, VASP relaxed ten defect structures with PBEsol, and then, with r²SCAN, the best at each charge that the defect held. A relaxation stops, often at its first step in the second functional, once it is predicted to gain under 4 meV more in the first or 8 meV in the second, and that gain is counted. One that runs out of steps may have up to 50 meV left. The size correction (after Kumagai and Oba) uses a static permittivity of 22.", "The remaining notes are on the crystal's structure and ground state.", "The gap of an oxide of Zn, Cd, In or tetravalent Sn in r²SCAN is often half the real one."], "caution": "Some of these results are doubtful; see the notes after them.", "values": {"host_band_gap_eV": 2.95, "stable_charges": [1, 0], "further_charges_may_be_stable": true, "transition_levels": [{"charges": "+1/0", "above_valence_band_eV": 2.95, "below_conduction_band_eV": 0.01, "kind": "shallow donor"}], "formation_energy_with_fermi_level_at_valence_band_top_eV": {"+1": -3.28, "0": -0.33}, "formation_energy_with_fermi_level_in_mid_gap_eV": -1.8, "growth_for_these_energies": {"favours_the_defect": "most", "chemical_potentials_from_elements_at_0_K_eV": {"La": -5.66, "Ba": -3.9}, "in_equilibrium_with": ["the phases into which the crystal would decompose, in its place", "elemental Sn", "solid SnO₂ from the Materials Project", "solid BaSnO₃ from the Materials Project", "solid La₂Sn₂O₇ from the Materials Project"]}}, "structure": {"cell": {"a": 7.794}, "sites": [["Ba", "2a", 0, 0, 0], ["Zn", "6b", 0, 0.5, 0.5], ["Sn", "8c", 0.25, 0.25, 0.25], ["O", "24g", 0, 0.1814, 0.3104]], "relaxed_in": "r²SCAN", "starting_structure": "a calculated one from the Alexandria database"}, "ground_state": {"method": "r²SCAN", "program": "our DFT code", "energy_above_hull_meV_per_atom": 79, "magnetic_order": "none"}, "notes_on_the_results": {"notes": ["Its formation energy is below zero at every Fermi level, so either the crystal takes up this defect in bulk, or a competing phase that would limit it isn't listed.", "Aligned by the mean electrostatic potential, HSE06's valence-band top lies 0.91 eV below r²SCAN's, and its conduction-band bottom 0.16 eV above r²SCAN's, whose gap is 1.89 eV with the supercell's settings. These values leave out spin–orbit coupling, which hardly changes the ground state's gap. Unless it is said below, a deep level stays put while those edges move, so its depth changes by that edge's shift.", "The formation energies and levels are from single points in our DFT code with r²SCAN, at the same k-point, on the structures that VASP relaxed: the perfect cell's and the defect's at a charge of +1. The elements' energies are our DFT code's too, as the chemical potentials are. The structures, the spins, the orbitals that decide which states count and the band masses are VASP's. So are r²SCAN's own gap and band edges above.", "The level (+1/0) is shallow: no deeper state of its electron was found by a search that began in PBEsol, and a hydrogen-like model with a calculated band mass of 0.24 free-electron masses binds it by under 0.01 eV.", "At a charge of +1, it has 12 O at 2.69 Å and 8 Sn at 3.38 Å, where Ba had 12 O at 2.80 Å and 8 Sn at 3.37 Å.", "These energies put the crystal 79 meV per atom above its competing phases of other formulas, so it is taken as level with them, which narrows the chemical potentials' range or fixes them.", "Where La has a partly filled d or f shell, its levels are less sure, since r²SCAN misplaces such a shell. At a charge of −1 the extra electrons spread widely from each of the search's usual starting structures that settled in PBEsol, whose conduction band lies too low. So four distorted starting structures were relaxed again at a k-point where that band lies 0.82 eV higher. None gave a settled structure with those electrons localised in the gap. A DX centre isn't ruled out.", "O₂ is taken as no richer than at 1000 K and 1 bar, and all else is at 0 K. No growth is in equilibrium with so unstable a crystal. Its own atoms' chemical potentials are on average 0.08 eV higher than those that are used, and one element's may be many times that, which would shift the formation energies, but not the levels.", "Only the nearest neighbours are listed, so longer bonds may be left out. HSE06 often makes so wide a gap too narrow, by a few tenths of an eV or, in the widest, by over 2 eV, so levels may lie further from one edge or both than is given, and one just inside the true gap may be missed. The edges' error also passes into the formation energies of charged states, and of those with a shallow or localised carrier."]}, "run_times": {"this_property": ["Our DFT code, r²SCAN single point (20 atoms, 32 k-points): 7 s on 4 vCPUs (Intel Xeon).", "Our DFT code, HSE06 single point with band energies (20 atoms, 32 k-points, bands at 1 k-point): 53 s on 16 vCPUs (Intel Xeon).", "Our DFT code, r²SCAN single point with band energies (20 atoms, 5×5×5 k-mesh, bands at 4 k-points): 11 s on 4 vCPUs (Intel Xeon).", "Our DFT code, r²SCAN DFPT Γ-point phonons, permittivity and Born charges with their ground state (20 atoms, 4×4×4 k-mesh, further k-points of its own for the field's response): 71 s on 16 vCPUs (Intel Xeon).", "Our DFT code, r²SCAN DFPT Γ-point phonons with their ground state (20 atoms, 256 k-points): 1.7 min on 16 vCPUs (Intel Xeon).", "pydefect, finite-size charge corrections, 9 runs: 1 to 3 s each on 4 vCPUs (AMD EPYC), summing to 25 s.", "Our DFT code, r²SCAN single point, 2 runs (80 atoms, 1 k-point): 22 s (charged cell) and 58 s on 4 vCPUs (Intel Xeon).", "Its runs, timed or not, include those on the perfect crystal, and any on an element, but not those behind its hull of competing phases."]}}